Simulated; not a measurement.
{"formula": "Sn2OF2", "space_group": "P2_1/m", "property": "Mössbauer parameters", "of": {"nucleus": "119Sn"}, "method": {"name": "r²SCAN+rVV10", "program": "dft", "known_error": "In our tests its isomer shifts missed 27 measured ones by 0.12 mm/s on average, and its splittings were typically a quarter off, and too large for tin(II)."}, "notes": ["The parameters are for atoms at rest. Velocities are for the γ ray of 23.87 keV. The splitting has the sign of eQVzz, for the excited level's tabulated quadrupole moment Q of −132 mb (Stone, IAEA, INDC(NDS)-0833, 2021). A site's number counts its element's sites in the structure's order.", "The isomer shift is against CaSnO₃ or SnO₂, from the density at the nucleus by a straight line that is fitted to the measured shifts of 27 sites. How well it ranks similar crystals hasn't been tested.", "Spin–orbit coupling is left out, which can move the gradients at and beside Sn. In our tests it moved some heavy elements' by next to nothing, and Bi's in Bi₂Se₃ by over half.", "The remaining notes are on the crystal's structure and ground state.", "The gap in r²SCAN+rVV10 is typically 20 to 30% too narrow, by our tests."], "caution": "The crystal's structure or ground state is in some doubt; see the notes after the results.", "values": {"sites": {"Sn1": {"isomer_shift_mm_per_s": 3.4, "quadrupole_splitting_mm_per_s": 2.17, "Vzz_1e21_V_per_m2": -25.7, "asymmetry": 0.35, "Vzz_axis": "at 23° to its shortest bond (to F)"}, "Sn2": {"isomer_shift_mm_per_s": 2.77, "quadrupole_splitting_mm_per_s": 2.15, "Vzz_1e21_V_per_m2": -25.7, "asymmetry": 0.18, "Vzz_axis": "at 34° to its shortest bond (to O)"}}, "mean_isomer_shift_mm_per_s": 3.09}, "structure": {"cell": {"a": 4.896, "b": 4.091, "c": 8.774, "beta": 96.66}, "sites": [["Sn", "2e", 0.1762, 0.25, 0.1731], ["Sn", "2e", 0.2509, 0.25, 0.5917], ["O", "2e", 0.9555, 0.25, 0.3955], ["F", "2e", 0.8081, 0.25, 0.0396], ["F", "2e", 1.0003, 0.25, 0.7775]], "relaxed_in": "r²SCAN+rVV10", "starting_structure": "a calculated one from the Alexandria database"}, "ground_state": {"method": "r²SCAN+rVV10", "program": "dft", "energy_above_hull_meV_per_atom": 65, "magnetic_order": "none"}, "notes_on_the_results": {"notes": ["By Löwdin's projections, Sn1's valence shell holds 1.72 s and 1.23 p electrons, of which the p orbital along the axis of Vzz holds 0.55 electrons, and the two across it 0.34 each on average; Sn2's valence shell holds 1.59 s and 1.52 p electrons, of which the p orbital along the axis of Vzz holds 0.70 electrons, and the two across it 0.41 each on average. These counts move charge from anions to cations, so they compare only between sites with like neighbours, and to about 0.03 electron. In our tests such counts followed large changes of a gradient, but not always those of about 10%. In a few test crystals an s electron was worth about +3.6 mm/s of shift, and a p electron −0.4.", "The remaining notes are on the crystal's structure and ground state.", "Another structure of this formula, a measured one (COD 2106752) in space group C2/m, lies 50 meV per atom below the crystal."]}, "run_times": {"this_property": ["r²SCAN+rVV10 single point with electric field gradients (10 atoms, 252 k-points): 8 s on 16 vCPUs (Intel Xeon).", "r²SCAN+rVV10 single point (10 atoms, 252 k-points): 6 s on 16 vCPUs (Intel Xeon).", "Together these used 3.7 vCPU-minutes."]}}